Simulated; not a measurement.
{"formula": "Au2AlSn", "space_group": "R-3m", "property": "Bader charges", "method": {"name": "r²SCAN, with Bader's analysis of the density", "program": "our DFT code", "known_error": "In our tests on over 100 crystals, our DFT code's and VASP's mean charges of an element differed by 0.01 e in the median, and by about 0.3 e at most, in perchlorates, where our DFT code's match a calculation with all the electrons."}, "notes": ["A Bader charge is not an oxidation state: in a salt it's usually smaller, and in an alloy it also counts how the atoms share the space.", "Our own script averages the atoms' charges, and gives any maximum of the density on a bond between two like atoms of a non-metal or metalloid to those atoms.", "Electrons between the atoms, as in an electride, count as an atom's unless the density has a maximum there.", "The values leave out spin–orbit coupling."], "values": {"mean_charges_e": {"Au": -1.19, "Al": 1.96, "Sn": 0.42}, "mean_basin_volumes_Å3": {"Au": 25.3, "Al": 6.7, "Sn": 21.1}}, "structure": {"cell": {"a": 3.334, "c": 24.423}, "sites": [["Au", "6c", 0, 0, 0.2601], ["Al", "3a", 0, 0, 0], ["Sn", "3b", 0, 0, 0.5]], "relaxed_in": "r²SCAN", "starting_structure": "a calculated one from the Alexandria database"}, "ground_state": {"method": "r²SCAN", "program": "our DFT code", "energy_above_hull_meV_per_atom": 106, "magnetic_order": "none"}, "run_times": {"this_property": ["Our DFT code, r²SCAN single point with Bader charges (4 atoms, 3,200 k-points): 34 s on 4 vCPUs (Intel Xeon)."]}}